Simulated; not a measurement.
{"formula": "BaCu2SnS4", "space_group": "P3_121", "property": "shifts of the vibrations at Γ with pressure", "method": {"name": "harmonic modes at Γ, from force constants by perturbation theory in r²SCAN, in cells with 2% less and more volume, with the shape and atoms relaxed", "program": "The DFT code, with our own scripts for the modes and their slopes", "known_error": "In our tests on 14 insulators without moments, half of 62 measured slopes, all under 10 cm⁻¹ per GPa, were met within 0.4, and nine in ten within 1.1."}, "notes": ["A Grüneisen parameter is −d ln ν/d ln V, and a slope is that times the frequency over the bulk modulus, both at zero pressure and 0 K.", "Under 50 cm⁻¹ neither a Grüneisen parameter nor a slope counts as a value, since a small error in the forces can change them much.", "In our tests, two codes' Grüneisen parameters differed by up to 0.15 for lines above 170 cm⁻¹, and mostly by up to 0.4 for those from 90 to 150, and none under 90 was compared. For a line near 90 cm⁻¹ that pressure softens fast, they were −5.9 and −4.4.", "Polar modes are taken at their transverse frequencies.", "The values leave out spin–orbit coupling.", "The remaining notes are on the crystal's structure and ground state.", "r²SCAN puts Cu's and Ag's filled d levels too high, so such a compound's gap is typically 0.6 to 1.1 eV too narrow, and can close."], "structure": {"cell": {"a": 6.389, "c": 15.718}, "sites": [["Ba", "3a", 0.4261, 0, "1/3"], ["Cu", "6c", 0.0635, 0.4321, 0.4214], ["Sn", "3b", 0.2945, 0, "5/6"], ["S", "6c", 0.0601, 0.5582, 0.0469], ["S", "6c", 0.1124, 0.7653, 0.502]], "relaxed_in": "r²SCAN", "starting_structure": "a calculated one from the Materials Project"}, "values": {"highest_mode_slope_cm-1_per_GPa": 7.8, "highest_mode_gruneisen_parameter": 1.29, "least_gruneisen_parameter_of_modes_from_50_cm-1": -0.5, "modes": [{"frequency_cm-1": 44, "symmetry": "A1", "allowed_in": "Raman", "gruneisen_parameter": null, "slope_cm-1_per_GPa": null, "kinetic_energy_and_motion": "Ba 39%, Cu 26%, S 18%"}, {"frequency_cm-1": 48, "symmetry": "E", "allowed_in": "Raman and infrared", "gruneisen_parameter": null, "slope_cm-1_per_GPa": null, "kinetic_energy_and_motion": "Ba 34%, Cu 30%, S 20%"}, {"frequency_cm-1": 55, "symmetry": "A2", "allowed_in": "infrared", "gruneisen_parameter": 1.6, "slope_cm-1_per_GPa": 1.5, "kinetic_energy_and_motion": "Ba 35%, Cu 24%, Sn 22%"}, {"frequency_cm-1": 63, "symmetry": "A2", "allowed_in": "infrared", "gruneisen_parameter": -0.5, "slope_cm-1_per_GPa": -0.5, "kinetic_energy_and_motion": "Ba 42%, Cu 28%, S 19%"}, {"frequency_cm-1": 65, "symmetry": "A1", "allowed_in": "Raman", "gruneisen_parameter": 0.1, "slope_cm-1_per_GPa": 0.1, "kinetic_energy_and_motion": "Ba 54%, Cu 23%"}, {"frequency_cm-1": 68, "symmetry": "E", "allowed_in": "Raman and infrared", "gruneisen_parameter": 0.6, "slope_cm-1_per_GPa": 0.7, "kinetic_energy_and_motion": "Cu 44%, Ba 40%"}, {"frequency_cm-1": 74, "symmetry": "E", "allowed_in": "Raman and infrared", "gruneisen_parameter": 1.1, "slope_cm-1_per_GPa": 1.4, "kinetic_energy_and_motion": "Cu 42%, Ba 41%"}, {"frequency_cm-1": 77, "symmetry": "E", "allowed_in": "Raman and infrared", "gruneisen_parameter": 0.8, "slope_cm-1_per_GPa": 1.0, "kinetic_energy_and_motion": "Cu 36%, Sn 36%, Ba 16%"}, {"frequency_cm-1": 77, "symmetry": "A1", "allowed_in": "Raman", "gruneisen_parameter": 0.8, "slope_cm-1_per_GPa": 1.1, "kinetic_energy_and_motion": "Cu 85%"}, {"frequency_cm-1": 78, "symmetry": "E", "allowed_in": "Raman and infrared", "gruneisen_parameter": 0.2, "slope_cm-1_per_GPa": 0.2, "kinetic_energy_and_motion": "Cu 53%, Sn 26%"}, {"frequency_cm-1": 83, "symmetry": "A1", "allowed_in": "Raman", "gruneisen_parameter": 0.8, "slope_cm-1_per_GPa": 1.1, "kinetic_energy_and_motion": "Cu 71%, Sn 22%"}, {"frequency_cm-1": 87, "symmetry": "E", "allowed_in": "Raman and infrared", "gruneisen_parameter": 1.0, "slope_cm-1_per_GPa": 1.5, "kinetic_energy_and_motion": "Cu 61%, Sn 26%"}, {"frequency_cm-1": 92, "symmetry": "E", "allowed_in": "Raman and infrared", "gruneisen_parameter": 1.1, "slope_cm-1_per_GPa": 1.6, "kinetic_energy_and_motion": "Cu 54%, Ba 21%"}, {"frequency_cm-1": 93, "symmetry": "A2", "allowed_in": "infrared", "gruneisen_parameter": 1.4, "slope_cm-1_per_GPa": 2.3, "kinetic_energy_and_motion": "Ba 56%, Cu 24%"}, {"frequency_cm-1": 95, "symmetry": "A2", "allowed_in": "infrared", "gruneisen_parameter": 0.6, "slope_cm-1_per_GPa": 1.0, "kinetic_energy_and_motion": "Cu 47%, Sn 35%"}, {"frequency_cm-1": 101, "symmetry": "E", "allowed_in": "Raman and infrared", "gruneisen_parameter": 1.6, "slope_cm-1_per_GPa": 2.8, "kinetic_energy_and_motion": "Ba 66%, Cu 25%"}, {"frequency_cm-1": 118, "symmetry": "A2", "allowed_in": "infrared", "gruneisen_parameter": 1.5, "slope_cm-1_per_GPa": 3.1, "kinetic_energy_and_motion": "Cu 66%, Sn 19%"}, {"frequency_cm-1": 124, "symmetry": "E", "allowed_in": "Raman and infrared", "gruneisen_parameter": 1.9, "slope_cm-1_per_GPa": 4.0, "kinetic_energy_and_motion": "Cu 61%, Sn 22%"}, {"frequency_cm-1": 131, "symmetry": "A1", "allowed_in": "Raman", "gruneisen_parameter": 2.2, "slope_cm-1_per_GPa": 4.9, "kinetic_energy_and_motion": "Cu 52%, S 36%"}, {"frequency_cm-1": 131, "symmetry": "E", "allowed_in": "Raman and infrared", "gruneisen_parameter": 1.6, "slope_cm-1_per_GPa": 3.6, "kinetic_energy_and_motion": "Cu 57%, Sn 31%"}, {"frequency_cm-1": 132, "symmetry": "A2", "allowed_in": "infrared", "gruneisen_parameter": 1.9, "slope_cm-1_per_GPa": 4.4, "kinetic_energy_and_motion": "Cu 60%, Sn 28%"}, {"frequency_cm-1": 133, "symmetry": "E", "allowed_in": "Raman and infrared", "gruneisen_parameter": 2.3, "slope_cm-1_per_GPa": 5.1, "kinetic_energy_and_motion": "Cu 53%, S 20%, Sn 18%"}, {"frequency_cm-1": 160, "symmetry": "E", "allowed_in": "Raman and infrared", "gruneisen_parameter": 1.9, "slope_cm-1_per_GPa": 5.3, "kinetic_energy_and_motion": "S 85%"}, {"frequency_cm-1": 169, "symmetry": "A1", "allowed_in": "Raman", "gruneisen_parameter": 1.4, "slope_cm-1_per_GPa": 4.1, "kinetic_energy_and_motion": "S 69%, Cu 19%"}, {"frequency_cm-1": 170, "symmetry": "A2", "allowed_in": "infrared", "gruneisen_parameter": 1.93, "slope_cm-1_per_GPa": 5.6, "kinetic_energy_and_motion": "S 83%"}, {"frequency_cm-1": 179, "symmetry": "E", "allowed_in": "Raman and infrared", "gruneisen_parameter": 1.42, "slope_cm-1_per_GPa": 4.3, "kinetic_energy_and_motion": "S 81%"}, {"frequency_cm-1": 185, "symmetry": "E", "allowed_in": "Raman and infrared", "gruneisen_parameter": 1.24, "slope_cm-1_per_GPa": 3.9, "kinetic_energy_and_motion": "S 94%"}, {"frequency_cm-1": 190, "symmetry": "A2", "allowed_in": "infrared", "gruneisen_parameter": 1.23, "slope_cm-1_per_GPa": 4.0, "kinetic_energy_and_motion": "S 78%"}, {"frequency_cm-1": 191, "symmetry": "A1", "allowed_in": "Raman", "gruneisen_parameter": 1.31, "slope_cm-1_per_GPa": 4.2, "kinetic_energy_and_motion": "S 92%"}, {"frequency_cm-1": 201, "symmetry": "E", "allowed_in": "Raman and infrared", "gruneisen_parameter": 1.07, "slope_cm-1_per_GPa": 3.6, "kinetic_energy_and_motion": "S 85%"}, {"frequency_cm-1": 239, "symmetry": "E", "allowed_in": "Raman and infrared", "gruneisen_parameter": 2.37, "slope_cm-1_per_GPa": 9.6, "kinetic_energy_and_motion": "S 86%; stretches Cu–S"}, {"frequency_cm-1": 240, "symmetry": "A2", "allowed_in": "infrared", "gruneisen_parameter": 2.16, "slope_cm-1_per_GPa": 8.8, "kinetic_energy_and_motion": "S 76%, Cu 17%; stretches Cu–S"}, {"frequency_cm-1": 242, "symmetry": "A1", "allowed_in": "Raman", "gruneisen_parameter": 2.33, "slope_cm-1_per_GPa": 9.6, "kinetic_energy_and_motion": "S 89%; stretches Cu–S"}, {"frequency_cm-1": 250, "symmetry": "E", "allowed_in": "Raman and infrared", "gruneisen_parameter": 2.19, "slope_cm-1_per_GPa": 9.3, "kinetic_energy_and_motion": "S 90%; stretches Cu–S"}, {"frequency_cm-1": 252, "symmetry": "A1", "allowed_in": "Raman", "gruneisen_parameter": 2.35, "slope_cm-1_per_GPa": 10.0, "kinetic_energy_and_motion": "S 87%; stretches Cu–S"}, {"frequency_cm-1": 252, "symmetry": "E", "allowed_in": "Raman and infrared", "gruneisen_parameter": 1.98, "slope_cm-1_per_GPa": 8.5, "kinetic_energy_and_motion": "S 88%; stretches Cu–S"}, {"frequency_cm-1": 282, "symmetry": "A2", "allowed_in": "infrared", "gruneisen_parameter": 1.94, "slope_cm-1_per_GPa": 9.3, "kinetic_energy_and_motion": "S 97%; stretches Cu–S"}, {"frequency_cm-1": 283, "symmetry": "E", "allowed_in": "Raman and infrared", "gruneisen_parameter": 2.11, "slope_cm-1_per_GPa": 10.1, "kinetic_energy_and_motion": "S 92%; stretches Cu–S"}, {"frequency_cm-1": 315, "symmetry": "E", "allowed_in": "Raman and infrared", "gruneisen_parameter": 1.37, "slope_cm-1_per_GPa": 7.3, "kinetic_energy_and_motion": "S 99%; stretches Sn–S"}, {"frequency_cm-1": 319, "symmetry": "A1", "allowed_in": "Raman", "gruneisen_parameter": 1.31, "slope_cm-1_per_GPa": 7.1, "kinetic_energy_and_motion": "S 100%; stretches Sn–S"}, {"frequency_cm-1": 335, "symmetry": "E", "allowed_in": "Raman and infrared", "gruneisen_parameter": 1.35, "slope_cm-1_per_GPa": 7.7, "kinetic_energy_and_motion": "S 85%, Sn 15%; stretches Sn–S"}, {"frequency_cm-1": 338, "symmetry": "A2", "allowed_in": "infrared", "gruneisen_parameter": 1.23, "slope_cm-1_per_GPa": 7.0, "kinetic_energy_and_motion": "S 84%, Sn 16%; stretches Sn–S"}, {"frequency_cm-1": 345, "symmetry": "A2", "allowed_in": "infrared", "gruneisen_parameter": 1.51, "slope_cm-1_per_GPa": 8.8, "kinetic_energy_and_motion": "S 86%; stretches Sn–S"}, {"frequency_cm-1": 347, "symmetry": "A1", "allowed_in": "Raman", "gruneisen_parameter": 1.29, "slope_cm-1_per_GPa": 7.6, "kinetic_energy_and_motion": "S 83%, Sn 17%; stretches Sn–S"}, {"frequency_cm-1": 350, "symmetry": "E", "allowed_in": "Raman and infrared", "gruneisen_parameter": 1.22, "slope_cm-1_per_GPa": 7.2, "kinetic_energy_and_motion": "S 82%, Sn 18%; stretches Sn–S"}, {"frequency_cm-1": 358, "symmetry": "E", "allowed_in": "Raman and infrared", "gruneisen_parameter": 1.29, "slope_cm-1_per_GPa": 7.8, "kinetic_energy_and_motion": "S 84%, Sn 15%; stretches Sn–S"}], "bulk_modulus_GPa": 59, "percent_change_of_axes_for_1_percent_of_volume": {"a": 0.34, "c": 0.31}}, "ground_state": {"method": "r²SCAN", "program": "dft", "energy_above_hull_meV_per_atom": 0, "magnetic_order": "none"}, "notes_on_the_results": {"notes": ["A separate calculation of its harmonic spectrum, by frozen waves, found no imaginary mode at its own wavevectors."]}, "run_times": {"this_property": ["r²SCAN relaxation in a fixed cell, 5 runs (24 atoms, 72 k-points): from 21 s (1 step) to 43 s (3 steps) on 16 vCPUs, summing to 2.7 min.", "r²SCAN DFPT Γ-point phonons with their ground state, 4 runs (24 atoms): from 2.6 min (72 k-points) to 22 min (400 k-points) on 16 vCPUs (Intel Xeon), summing to 59 min.", "Together these used 16 vCPU-hours."]}}